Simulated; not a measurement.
{"formula": "Sr2Ag3In4Ge", "space_group": "P-4m2", "property": "Bader charges", "method": {"name": "r²SCAN, with Bader's analysis of the density", "program": "our DFT code", "known_error": "In our tests on over 100 crystals, our DFT code's and VASP's mean charges of an element differed by 0.01 e in the median, and by about 0.3 e at most, in perchlorates, where our DFT code's match a calculation with all the electrons."}, "notes": ["Sites are numbered by element in the order of the structure's list, and are given only where an element's atoms differ by 0.05 e or more.", "A Bader charge is not an oxidation state: in a salt it's usually smaller, and in an alloy it also counts how the atoms share the space.", "Our own script averages the atoms' charges, and gives any maximum of the density on a bond between two like atoms of a non-metal or metalloid to those atoms.", "Electrons between the atoms, as in an electride, count as an atom's unless the density has a maximum there."], "structure": {"cell": {"a": 4.599, "c": 11.963}, "sites": [["Sr", "2g", 0, 0.5, 0.2488], ["Ag", "1a", 0, 0, 0], ["Ag", "2g", 0, 0.5, 0.6389], ["In", "1c", 0.5, 0.5, 0.5], ["In", "1d", 0, 0, 0.5], ["In", "2g", 0, 0.5, 0.8663], ["Ge", "1b", 0.5, 0.5, 0]], "relaxed_in": "r²SCAN", "starting_structure": "a calculated one from the Alexandria database"}, "values": {"mean_charges_e": {"Sr": 1.41, "Ag": -0.69, "In": -0.04, "Ge": -0.61}, "charges_of_unlike_sites_e": {"Ag1": -0.48, "Ag2": -0.79, "In1": -0.01, "In2": 0.01, "In3": -0.08}, "mean_basin_volumes_Å3": {"Sr": 21.1, "Ag": 26.4, "In": 26.3, "Ge": 26.6}}, "ground_state": {"method": "r²SCAN", "program": "our DFT code", "energy_above_hull_meV_per_atom": 53, "magnetic_order": "none"}, "run_times": {"this_property": ["Our DFT code, r²SCAN single point with Bader charges (10 atoms, 384 k-points): 42 s on 4 vCPUs (AMD EPYC)."]}}